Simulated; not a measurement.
{"formula": "EuB2S4", "space_group": "P2_1/c", "property": "magnetic ground state among collinear orders", "method": {"name": "r²SCAN", "program": "dft", "known_error": "On compounds whose moments are Eu's in our tests, it told rightly whether a magnet has a net moment or is an antiferromagnet in 40 of 65, gave a net moment to 25 of the 51 antiferromagnets, and gave moments to all 6 that have no magnetic order. Its competing phases and elements may have used one too. Put on one zero, their energies agreed within 0.13 meV per atom in nine of ten, but about one magnetic run in fifty ended in another state."}, "notes": ["The moments are spins alone, and a site's is that within a sphere whose radius is about 0.4 of its atom's shortest bond.", "r²SCAN can make the volume of a compound of divalent Eu 5% too small.", "r²SCAN puts europium's filled 4f states too high, so the real gap may be much wider than r²SCAN's."], "caution": "Some of these results are doubtful; see the notes after them.", "values": {"magnetic_order": "ferromagnetic", "kind_of_order_is_decided_in_this_method": true, "net_moment_μB_per_formula_unit": 7.0, "magnetisation_T": 0.63, "site_moments_μB": {"Eu": 6.87}, "list_of_orders": [{"order": "parallel spins", "energy_meV_per_magnetic_atom": 0}, {"order": "spins opposed in none of the Eu–Eu pairs at 4.67 Å, none at 4.87 Å, none at 4.93 Å and all at 5.14 Å", "energy_meV_per_magnetic_atom": 0.7}, {"order": "spins opposed in all of the Eu–Eu pairs at 4.67 Å, none at 4.87 Å, all at 4.93 Å and none at 5.14 Å", "energy_meV_per_magnetic_atom": 1.0}, {"order": "spins opposed in half of the Eu–Eu pairs at 4.67 Å, half at 4.87 Å, half at 4.93 Å and half at 5.14 Å", "energy_meV_per_magnetic_atom": 1.1}]}, "structure": {"cell": {"a": 6.427, "b": 14.094, "c": 6.101, "beta": 109.85}, "sites": [["Eu", "4e", 0.189, 0.1032, 0.3007], ["B", "4e", 0.2697, 0.7273, 0.8247], ["B", "4e", 0.4671, 0.5836, 0.5729], ["S", "4e", 0.0821, 0.7395, 0.0106], ["S", "4e", 0.2629, 0.0067, 0.8584], ["S", "4e", 0.3728, 0.5984, 0.8365], ["S", "4e", 0.4696, 0.1963, 0.0566]], "relaxed_in": "r²SCAN", "starting_structure": "a measured one from the Crystallography Open Database"}, "ground_state": {"method": "r²SCAN", "program": "dft", "energy_above_hull_meV_per_atom": 0}, "notes_on_the_results": {"notes": ["By their coarse meshes of k-points, the list's energies can be several meV off.", "This is the lowest state found from 14 collinear starts. The list's distances and energies, per Eu, are from rougher runs with fewer k-points, on the structure relaxed from parallel spins. With the full k-points, and relaxed only where that promised a gain, the best other state lies 0.7 meV per Eu higher. The list leaves out further states, from +1.3 up."]}}